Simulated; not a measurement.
{"film": "NiSi", "face": "NiSi(010)", "precursor": "NiCl2", "co_reactants": ["SiH3N(CH3)2"], "about": "A calculated cycle of thermal atomic layer deposition (ALD), in growth on one face of the film itself, so it says nothing of nucleation on another material. Its values are calculated, and use a measurement only where they say so. The precursor and the process may never have been tried, and volatility wasn't calculated. * marks an adsorbed species, (g) a gas and (s) a solid. Formulas show which atoms are joined, and no multiple bonds.", "caveat": "In rev-vdW-DF2's tests of this slab with Cl, CO and an adatom, a finer k-mesh than the energies' moved an energy of adsorption by up to 0.01 eV (0.9%), a wider cell (where the site was the same) by 0.05 eV (3.9%), and more held layers by 0.03 eV (2.3%), where the percentages are of those energies' mean size. Large adsorbates in the wide cell also shift the top atoms sideways, by up to 0.5 Å, which those tests don't cover. ", "series": ["Thermal ALD on NiSi(010) with SiH3N(CH3)2, in which the metal's precursor changes", "Thermal ALD on NiSi(010) from NiCl2, in which the co-reactant changes", "Thermal ALD from NiCl2 and SiH3N(CH3)2, in which the film or its face changes"], "conditions": "NiCl2 at 10 Pa for 2 s, then SiH3N(CH3)2 at 100 Pa for 10 s, each followed by 5 s in vacuum. Single NiCl2 units are in equilibrium with larger molecules, which are taken to land as such units with no barrier.", "method": {"slab": "The slab was cut from the crystal at rev-vdW-DF2's lattice (a = 5.156, b = 3.364, c = 5.600 Å), and is 6.7 Å thick, with its lowest 40% of atoms held and Ni and Si outermost. In rev-vdW-DF2 its surface energy is 16% above that of the lowest face that was tried, (111), at chemical potentials midway between those of the film's equilibria with its two neighbouring solids.", "dft": "Plane-wave PAW DFT in our DFT code. Each adsorbed fragment and each step was calculated alone on a slab about 11 to 14 Å wide. Learned potentials proposed poses and paths, and rev-vdW-DF2 gave the structures and the adsorbates' harmonic vibrations. r²SCAN+rVV10, optB88-vdW and RPBE are single points on those. optB88-vdW is close kin to rev-vdW-DF2, so their agreement shows little. RPBE has no dispersion, and can leave a molecule unbound on those structures, which acts as a false barrier to its landing, so its kinetics means little for bulky precursors.", "network": "The steps were listed by rule: the loss of each ligand, the scissions of small fragments, chosen transfers of H and of ligands, and the ways to volatile products. A step outside that list may be faster. A metal complex or silane that any of our cycles doses is taken only in the pose in which it lands, even where a step makes it on the face. Some have a form that is lower by 0.2 to about 2 eV, so such a step can be far too slow. A larger ligand breaks down only by the one or two routes that a rough search with the learned potential PET-MAD found easiest, and takes H in one order. That choice matters: for one Ru precursor, adding other cycles' carbon fragments cut the growth 7 to 600 times, and the precursor's own deposition thousands of times.", "rates": "Harmonic transition-state theory, on the adsorbates' own modes less a saddle's lowest, with those under 50 cm⁻¹ raised to that, and ideal gases with their full entropy. There's no tunnelling, and equivalent paths count once. Diffusion and a molecule's landing in its adsorbed state are assumed to have no barrier. An atom joins or leaves a solid, with no barrier, as a bare adatom. On a flat face a lone one usually lies well above the solid, so the last ligand may leave more easily at a real step or island. A metal atom can also do so with one of the face's O, as at a kink, and in a further run with one halogen. Either can give etching, which may or may not be real. Where DFT's layers of a compound film's own elements, or of Al or Zn, gather into islands, atoms also pass straight between those and the solids, which can speed etching as well as growth, though a step's values are a lone adatom's. Other atoms first have to leave theirs.", "simulation": "Our own mean-field rate equations, with 15 sites a nm² and nothing fitted to measurements, ran from the clean face for up to 100 cycles. Residues can go on building up for thousands, so even a growth that isn't marked as still changing may later fall, or stop. By-products never return, one with a metal, Si or B but no C or H leaves no faster than its vapour pressure in that functional allows (where it isn't also a reactant, and the calculated solids and 100 Pa of O2 can make it up; RPBE's is often many powers of ten above the others', and can give false etching), and the face keeps its structure. In a cycle, residues stay on top and block the face, and a solid that their chemical potentials favour is only noted. The precursor was also run by itself, on the steps that all its cycles on this face share, and once more with its metal's carbides, nitrides, oxides and phosphides free to grow and one atomic layer of the film within reach. Any carbon of its own can also become graphite, with no barrier, in a third such run, and in no other. In those three its own O, and its N except on a nitride, are crowded as its other fragments are. No other solid has a surface of its own, so the model can miss the growth of an oxide that ends a real window. The cycles ended sooner only where they repeated exactly, or were very slow to integrate. Any others are marked as still changing if their deposit varied by over 5% plus 0.005 atoms a nm² in the last 30, unless they swing. A swing's mean can depend on the time steps. The metal and each calculated compound of the film's two elements can grow, with no barrier to nucleation or to mixing, though a bare metal atom reaches a compound only through its pure solid, and one atomic layer of the earlier film can react in each cycle, or in the whole of a reactant's run by itself. Many windows rest on that depth. Si or B that nothing takes up stays adsorbed, so its dose limits itself by assumption. Bare foreign adatoms that are under 1e-20 a site name no solid, unless the face also holds islands of them, or bare carbon chains.", "crowding": "A fragment's binding weakens as in DFT's layers of it, or of one with the same two or more atoms other than H, and steeply beyond the densest, which a small cell can make too sharp for a large ligand. Any other, and NH3, is raised by the layer's spreading pressure times its van der Waals footprint, and if it's volatile by at most its binding. Any attraction in DFT's layers is left out, unless single atoms gather into islands. A gas with a calculated vapour pressure counts as volatile above 1e-4 Pa, a sharp switch that can itself start or stop the growth. Only this cycle's own layers lend their curves, so another cycle on this face may crowd the same fragment differently. A molecule that may lie on top of the layer takes almost no room, so one that evaporates slowly can pile up past a layer. A metal complex's saddle is raised as its reactants are, and any other by the mean of its two sides. There are no hydrogen bonds between unlike species, so NH3 and H2O are hindered too much. In 5678 of our rev-vdW-DF2 calculations of a fragment or a saddle in a layer of another, made after this rule was chosen, the mean rise was 0.52 eV, and 0.80 eV by this rule, whose mean error was 0.50 eV (77% of the rises' mean size). 40% of those layers were of O, CO, Cl or F, and 75% on pure metals. A full layer can jam, since a step's products need their whole size in it, which can give a false lack of growth. Growth can be very sensitive to those sizes: making one residue 7% smaller cut one cycle's a hundredfold, and giving fragments that differ only in H their own sizes, in place of one, moved some onsets by over 200 K, in several functionals alike. The model also assumes that H crowds only H, that bare metal atoms crowd only each other, that a co-reactant's own O, N, halogen, Si, B, Al or Zn species crowd only each other (but for O beside a halide or oxide precursor), and that all the rest crowd each other. In DFT's layers those groups do crowd each other. The assumption stands in for a real layer's defects and for reactions on top of it, so the groups' amounts can add up to more than a real face holds. One further run has a single group. Where a layer was calculated in two cells, and its lone fragment binds more strongly in the wider one than in the narrower, that gain is left out, as is any smaller repulsion."}, "checks_against_measurements": ["This model missed our pass mark against published processes (70% of each outcome right, and temperatures within 50 K, better than guessing their median and 75% in order). So did an earlier version, whose cases guided its changes. It ran at its own doses, on flat faces, and is fitted to no case, but wasn't built blind to any. Growth counted, self-limited or not, at any temperature that the paper tried, unless one foreign solid stayed favoured. The figures are rev-vdW-DF2's. Its new cases are too few for a pass. Of 6 processes that grew the metal, it grew it in 3, but all of those are just old cases with one more dose. In 6 that grew an oxide or a nitride, it grew no metal, but nothing else either. For 7 precursors, its temperatures of decomposition were a mean 219 K from the published ones (42% of the absolute temperature; +162 K with its sign), or 120 K (23%; +40 K) if their carbon can become graphite, against 85 K for guessing their median. Many of the published ones are only upper bounds, and one is disputed. On the old cases, which are no test of the changes, it grew the metal in 19 of the 24 that did (RPBE in 4, and rev-vdW-DF2 in 2 if every adsorbate crowds every other), and wrongly in 3 of the 11 that didn't. It was off by 78 K (16%; +58 K) in 18 lowest reported temperatures of growth, against 47 K for guessing, and by 267 K (50%; +255 K) in 8 of decomposition, or 126 K (24%; +37 K) with graphite, against 86 K. Temperatures outside 50 to 650 °C count as those ends, and without graphite 9 of the 15 precursors didn't decompose below 650 °C. Most of the processes that grew the metal burn the ligands of Ru, Rh or Ir, and none confirms the model's growth from a chloride, or of a silicide or an aluminide.", "The model also missed our pass mark on published processes for Co, Cu, Ni, Pt, W and four nitrides, with no silicide or aluminide among them. They were listed beforehand, but the model was then changed after runs on closely related cycles, and a few weren't calculated. In rev-vdW-DF2 it grew the metal in 13 of 15 that did (7 if every adsorbate crowds every other, and 4 in RPBE), though two of those were only a Cu precursor's own decomposition. The count stayed at 13 until more of nitrogen's steps were added, which made it 14, but that came after these results had been seen, so the gain is no test. It grew the metal in just 2 of 12 more that had been set aside as poorer tests. It grew a conducting nitride in 2 of 10 that did, and only from 450 °C. Of 28 that gave an oxide, another nitride or nothing, it wrongly grew the conductor in 11 (4 with that crowding), and nothing in 14. With O₂ or O₃ as the only co-reactant, all 12 processes of Co, Cu, Ni and W really gave oxides, but it gave the metal in 7. It was off by a mean 122 K (23% of the absolute temperature; +89 K with its sign) in 11 lowest reported temperatures of growth, most of all on the nitrides, against 79 K for guessing their median. In 11 temperatures of decomposition, many only bounds and none on Cu or Ni, it was off by 264 K (51%; +264 K), or 135 K (26%; +84 K) with graphite, against 66 K. Those figures count as 650 °C the 2 that didn't grow below that, and the 7 that didn't decompose (1 with graphite).", "Against the tabulated enthalpies of 26 whole reactions of 12 precursors (halides, carbonyls and RuO₄), for each molecule of precursor, the mean absolute error was 1.57 eV (47% of the mean size) in rev-vdW-DF2, 1.59 (47%) in r²SCAN+rVV10, 1.94 (57%) in optB88-vdW and 1.76 (52%) in RPBE. Every one was too far uphill in every method, so the methods' spread doesn't show this error. VASP repeated three of them in all but RPBE, and was a further 0.05 to 0.36 eV uphill (2% to 13% of the error). In rev-vdW-DF2, 93 differences between them of over 0.3 eV (5.1 on average) were 15% off, and 95% had the right sign. So rev-vdW-DF2 missed our pass mark (0.5 eV and 15%). For 3 that burn two precursors' ligands, the mean absolute error was 5.53 eV (8.9% of the mean size) in rev-vdW-DF2, 4.46 (7.1%) in r²SCAN+rVV10, 5.67 (9.1%) in optB88-vdW and 4.88 (7.8%) in RPBE. So rev-vdW-DF2 missed our pass mark (the same).", "Against 15 barriers of small molecules on Ru, Rh, Ir and NiAl, derived from measurements (three are those of functionals that match molecular beams, one of them RPBE), the mean absolute error was 0.41 eV (46% of the mean size) in rev-vdW-DF2, 0.50 (55%) in r²SCAN+rVV10, 0.35 (39%) in optB88-vdW and 0.16 (18%) in RPBE. On average rev-vdW-DF2 put the 7 from the gas 0.56 eV (77%) too low, the 5 splittings on the surface 0.29 eV (31%) too low and the 3 recombinations 0.28 eV (22%) too high. In rev-vdW-DF2, 29 differences between them of over 0.2 eV (0.87 on average) were 58% off, and 86% had the right sign. So rev-vdW-DF2 missed our pass mark (0.2 eV and 25%, with differences under 50% off and 85% right in sign). RPBE met it. Trends between faces are barely tested. No measured case had a halogen, a precursor or a large ligand, or was on Mo or a silicide.", "Against 9 binding energies of H, O and small molecules on Ru, Rh and Ir, derived from measurements, the mean absolute error was 0.33 eV (29% of the mean size) in rev-vdW-DF2, 0.49 (43%) in r²SCAN+rVV10, 0.33 (29%) in optB88-vdW and 0.29 (25%) in RPBE. In rev-vdW-DF2, all of them were too strong. RPBE's error is mostly that of NH₃ and two alkanes, which it binds too weakly or not at all. In rev-vdW-DF2, 7 differences between them of over 0.2 eV (0.61 on average) were 25% off, and 100% had the right sign. So rev-vdW-DF2 missed our pass mark (0.2 eV and 25%, with differences under 50% off and 85% right in sign). Trends between faces are barely tested. No measured case had a halogen, a precursor or a large ligand, or was on Mo or a compound."], "this_network": {"fragments": 69, "steps": {"with a saddle": 108, "with no saddle on their lowest proposed path": 1, "with an estimated top": 2, "dropped, since a fragment of theirs falls apart by itself": 1}, "layers": 17}, "how_steps_are_given": "Each functional's list is the reaction energy and the barrier (electronic, in eV), and log10 of the rate constant per second at 200, 300 and 400 °C. All are for the bare face, and count from reactants that lie apart, so crowding changes them. A rate is the constant times each reactant's coverage, and a landing's is for one site at its dose's pressure. The bonds and the prefactor are rev-vdW-DF2's, and the prefactor goes with the electronic barrier at 300 °C. The lists of fastest steps rank only scissions, chosen transfers and desorption, and not additions or most other reverse steps, which may be faster.", "cycle": {"simulation": "rev-vdW-DF2's at 150 °C", "outcome": "self-limited growth, off the film's composition, with solid C favoured; a dose converts or removes nearly all of the main solid within reach, so the amounts may depend on that assumed depth", "its last cycle's balance for each Ni atom, to two figures, without traces but with side reactions, which an endless supply of gas can make huge": "0.48 [NiCl2]2(g) + 0.046 NiCl2(g) + 2.7 SiH3N(CH3)2(g) → NiSi2(s) + 0.3 SiCl4(g) + 0.07 SiHCl3(g) + 2.1 HN(CH3)2(g) + 0.58 CH3NCH2(g) + 0.21 SiCl2(g) + 0.086 SiH3Cl(g) + 3.1 H2(g)", "doubt": "For its gases to leave at 150 °C, the model's crowding has to weaken their binding: SiCl2's by at least 1.0 eV. On a real face they may stay, or react in another way.", "route": "One closed route along that cycle's net flows, for one unit of NiSi2. Others run beside it, so its net reaction needn't be the balance.", "net": {"reaction": "1/2 [NiCl2]2(g) + 5/2 SiH3N(CH3)2(g) → NiSi2(s) + 1/2 SiCl4(g) + 5/2 HN(CH3)2(g) + 5/2 H2(g)", "electronic energy, and free energy at 200, 300 and 400 °C with each gas at 1 bar, in eV": {"rev-vdW-DF2": [-3.23, -4.2, -4.41, -4.63], "r²SCAN+rVV10": [-2.97, -3.93, -4.15, -4.36], "optB88-vdW": [-2.74, -3.7, -3.92, -4.13], "RPBE": [-2.81, -3.77, -3.99, -4.2]}, "agreement": "The functionals agree on the sign at 300 °C, where they differ by up to 0.49 eV, or 12% of its mean size.", "by_other_methods": {"about": "Enthalpy at 298 K, partly from measurement. The gases and the solid's free atoms are in each method, in Gaussians, with rev-vdW-DF2's vibrations. The atoms condense by their elements' measured enthalpies of sublimation (CRC Handbook, 2000), and a compound forms from its elements in rev-vdW-DF2. It has no spin–orbit coupling, whose lowering of a heavy atom would put deposition further downhill. No rate or simulation uses it. Against the tabulated enthalpies of 12 reductions of gaseous halides and oxides by H₂, the mean absolute error was 0.46 eV (20% of the mean size) in ωB97M-V, 0.55 (23%) in ωB97M(2) and 0.35 (15%) in CCSD(T). So ωB97M-V missed our pass mark (0.5 eV and 15%). On the 26 reactions by which the slabs' methods were checked, the mean absolute error was 0.72 eV (21% of the mean size) in ωB97M-V, 0.85 (25%) in ωB97M(2) and 0.32 (9.4%) in CCSD(T). On the 3 that burn ligands, the mean absolute error was 1.68 eV (2.7% of the mean size) in ωB97M-V, 1.68 (2.7%) in ωB97M(2) and 0.32 (2.1%) in CCSD(T) (on the 1 that gave a value). No scored case had Rh or Ir. The double hybrid ωB97M(2) can break down on Ni and Co complexes: it gives 4.0 eV for Ni(CO)4 → Ni + 4 CO, over twice CCSD(T)'s 1.9. No scored case had Co.", "enthalpy_at_25_°C_eV": {"ωB97M-V": -2.67, "ωB97M(2)": -2.5}}}, "doses": [{"dose": "NiCl2", "sum": "1/2 [NiCl2]2(g) + 1/2 Si* → Ni* + 1/2 SiCl4(g)", "steps": [{"step": "[NiCl2]2(g) → 2 NiCl2*", "times": "1/2", "rev-vdW-DF2": [-6.62, 0.0, 3.5, 2.4, 1.1], "r²SCAN+rVV10": [0.0], "optB88-vdW": [-6.36, 0.0, 3.4, 2.2, 0.9], "RPBE": [-4.71, 0.0, 0.0, -1.1, -2.0]}, {"step": "NiCl2* → NiCl* + Cl*", "rev-vdW-DF2": [-0.52, 0.02, 12.1, 12.1, 12.2], "r²SCAN+rVV10": [-0.62, 0.05, 11.7, 11.8, 11.9], "optB88-vdW": [-0.56, 0.0, 12.4, 12.4, 12.4], "RPBE": [-0.51, 0.02, 12.0, 12.1, 12.1], "bonds_at_the_saddle": "Ni–Cl 2.88 Å", "log10_prefactor": 12.3}, {"step": "NiCl* → Ni* + Cl*", "rev-vdW-DF2": [-0.16, 0.11, 11.3, 11.5, 11.7], "r²SCAN+rVV10": [-0.2, 0.12, 11.2, 11.4, 11.6], "optB88-vdW": [-0.16, 0.14, 11.0, 11.3, 11.4], "RPBE": [-0.18, 0.14, 11.0, 11.2, 11.4], "bonds_at_the_saddle": "Ni–Cl 2.29 Å", "log10_prefactor": 12.5}, {"step": "Cl* + Si* → SiCl*", "times": "1/2", "rev-vdW-DF2": [-0.02, 0.46, 7.5, 8.4, 9.0], "r²SCAN+rVV10": [0.08, 0.62, 5.8, 7.0, 7.8], "optB88-vdW": [-0.05, 0.42, 7.9, 8.7, 9.3], "RPBE": [-0.17, 0.45, 7.6, 8.5, 9.1], "bonds_at_the_saddle": "Si–Cl 2.17 Å", "log10_prefactor": 12.4}, {"step": "SiCl* + Cl* → SiCl2*", "times": "1/2", "rev-vdW-DF2": [0.75, 4.2, 5.6, 6.6], "r²SCAN+rVV10": [0.32, 0.84, 3.2, 4.8, 5.9], "optB88-vdW": [0.3, 0.71, 4.6, 6.0, 6.9], "RPBE": [0.4, 0.84, 3.3, 4.9, 5.9], "bonds_at_the_saddle": "Si–Cl 2.30 Å", "log10_prefactor": 12.2}, {"step": "SiCl2* + Cl* → SiCl3*", "times": "1/2", "rev-vdW-DF2": [0.71, 0.81, 3.4, 4.9, 6.0], "r²SCAN+rVV10": [0.87, 0.99, 1.6, 3.4, 4.7], "optB88-vdW": [0.66, 0.83, 3.3, 4.8, 5.9], "RPBE": [0.67, 0.98, 1.7, 3.5, 4.8], "bonds_at_the_saddle": "Si–Cl 2.67 Å", "log10_prefactor": 12.1}, {"step": "SiCl3* + Cl* → SiCl4*", "times": "1/2", "rev-vdW-DF2": [1.26, 1.73, -6.0, -2.8, -0.6], "r²SCAN+rVV10": [1.45, 1.96, -8.6, -4.9, -2.3], "optB88-vdW": [1.21, 1.71, -5.9, -0.5], "RPBE": [0.81, 1.63, -5.0, -2.0, 0.1], "bonds_at_the_saddle": "Si–Cl 2.15 Å", "log10_prefactor": 12.4}, {"step": "SiCl4* → SiCl4(g)", "times": "1/2", "rev-vdW-DF2": [0.39, 0.39, 12.1, 12.6, 13.0], "r²SCAN+rVV10": [0.46, 0.46, 11.4, 12.1, 12.5], "optB88-vdW": [0.5, 0.5, 10.9, 11.6, 12.1], "RPBE": [-0.28, 0.0, 13.0, 13.1, 13.1], "log10_prefactor": 16.1}]}, {"dose": "SiH3N(CH3)2", "sum": "Ni* + 5/2 SiH3N(CH3)2(g) → NiSi2(s) + 5/2 HN(CH3)2(g) + 5/2 H2(g) + 1/2 Si*", "steps": [{"step": "SiH3N(CH3)2(g) → SiH3N(CH3)2*", "times": "5/2", "rev-vdW-DF2": [-1.71, 0.0, 5.0, 4.9, 4.9], "r²SCAN+rVV10": [-2.05, 0.0, 5.0, 4.9, 4.9], "optB88-vdW": [-1.55, 0.0, 5.0, 4.9, 4.9], "RPBE": [-0.4, 0.0, 2.9, 2.3, 1.9]}, {"step": "SiH3N(CH3)2* → SiH2N(CH3)2* + H*", "times": "5/2", "rev-vdW-DF2": [-0.72, 0.03, 13.0, 13.1, 13.1], "r²SCAN+rVV10": [-0.83, 0.04, 13.0, 13.0, 13.1], "optB88-vdW": [-0.73, 0.04, 13.0, 13.0, 13.1], "RPBE": [-0.72, 0.08, 12.6, 12.7, 12.8], "bonds_at_the_saddle": "Si–H 2.42 Å", "log10_prefactor": 13.3}, {"step": "SiH2N(CH3)2* → SiHN(CH3)2* + H*", "times": "5/2", "rev-vdW-DF2": [-0.42, 0.18, 11.9, 12.2, 12.4], "r²SCAN+rVV10": [-0.53, 0.17, 12.1, 12.3, 12.5], "optB88-vdW": [-0.46, 0.18, 11.9, 12.2, 12.4], "RPBE": [-0.43, 0.2, 11.8, 12.1, 12.3], "bonds_at_the_saddle": "Si–H 2.54 Å", "log10_prefactor": 13.8}, {"step": "SiHN(CH3)2* → N(CH3)2* + SiH*", "times": "5/2", "rev-vdW-DF2": [0.15, 0.31, 10.5, 11.0, 11.4], "r²SCAN+rVV10": [0.18, 0.35, 10.0, 10.6, 11.1], "optB88-vdW": [0.17, 0.31, 10.5, 11.0, 11.4], "RPBE": [0.16, 0.22, 11.4, 11.7, 12.0], "bonds_at_the_saddle": "N–Si 2.67 Å", "log10_prefactor": 13.7}, {"step": "SiH* → Si* + H*", "times": "5/2", "rev-vdW-DF2": [-0.1, 0.12, 11.7, 11.8, 12.0], "r²SCAN+rVV10": [-0.2, 0.1, 11.9, 12.0, 12.1], "optB88-vdW": [-0.05, 0.16, 11.3, 11.5, 11.7], "RPBE": [-0.04, 0.22, 10.6, 10.9, 11.2], "bonds_at_the_saddle": "Si–H 1.96 Å", "log10_prefactor": 12.9}, {"step": "N(CH3)2* + H* → HN(CH3)2*", "times": "5/2", "rev-vdW-DF2": [0.21, 0.81, 5.0, 6.5, 7.5], "r²SCAN+rVV10": [0.3, 0.9, 4.1, 5.7, 6.8], "optB88-vdW": [0.24, 0.85, 4.7, 6.2, 7.3], "RPBE": [0.01, 0.71, 6.2, 7.4, 8.3], "bonds_at_the_saddle": "N–H 1.48 Å", "log10_prefactor": 13.6}, {"step": "HN(CH3)2* → HN(CH3)2(g)", "times": "5/2", "rev-vdW-DF2": [1.45, 1.45, 2.8, 5.3, 7.0], "r²SCAN+rVV10": [1.68, 1.68, 0.4, 3.3, 5.3], "optB88-vdW": [1.45, 1.45, 2.8, 5.3, 7.0], "RPBE": [0.55, 0.55, 12.4, 13.1, 13.1], "log10_prefactor": 18.0}, {"step": "2 H* → H2*", "times": "5/2", "rev-vdW-DF2": [0.8, 1.15, 1.7, 3.8, 5.2], "r²SCAN+rVV10": [1.01, 1.35, -0.4, 2.0, 3.7], "optB88-vdW": [0.84, 1.24, 0.8, 3.0, 4.6], "RPBE": [0.77, 1.17, 1.5, 5.1], "bonds_at_the_saddle": "H–H 1.38 Å", "log10_prefactor": 13.9}, {"step": "H2* → H2(g)", "times": "5/2", "rev-vdW-DF2": [0.1, 0.1, 13.0, 13.1, 13.1], "r²SCAN+rVV10": [0.2, 0.2, 13.0, 13.1, 13.1], "optB88-vdW": [0.05, 0.05, 13.0, 13.1, 13.1], "RPBE": [-0.11, 0.0, 13.0, 13.1, 13.1], "log10_prefactor": 13.9}, {"step": "Ni* → Ni(s)", "reaction_energy_eV": {"rev-vdW-DF2": 0.43, "r²SCAN+rVV10": 0.46, "optB88-vdW": 0.39, "RPBE": 0.47}}, {"step": "1/2 Ni(s) + Si* → 1/2 NiSi2(s)", "times": "2", "reaction_energy_eV": {"rev-vdW-DF2": -0.22, "r²SCAN+rVV10": -0.22, "optB88-vdW": -0.22, "RPBE": -0.21}}]}]}, "competing_reactions": {"fastest_steps_of_each_reactant_and_ligand": {"NiCl2*": [{"step": "NiCl2* → NiCl* + Cl*", "values": "as above"}, {"step": "NiCl2* + Si* → NiCl* + SiCl*", "rev-vdW-DF2": [-0.54, 9.0, 9.6, 10.1], "r²SCAN+rVV10": [-0.54, 0.46, 7.7, 8.6, 9.2], "optB88-vdW": [-0.62, 0.25, 10.0, 10.4, 10.8], "RPBE": [-0.69, 0.33, 9.1, 9.8, 10.2], "bonds_at_the_saddle": "Ni–Cl 2.21 Å, Cl–Si 2.74 Å", "log10_prefactor": 12.6}, {"step": "NiCl2* + SiH3* → NiCl* + SiH3Cl*", "rev-vdW-DF2": [-0.02, 0.38, 8.1, 8.7, 9.2], "r²SCAN+rVV10": [-0.02, 8.5, 9.0, 9.4], "optB88-vdW": [-0.01, 0.42, 7.7, 8.4, 8.9], "RPBE": [-0.04, 0.48, 7.0, 7.9, 8.4], "bonds_at_the_saddle": "Ni–Cl 3.27 Å, Cl–Si 2.43 Å", "log10_prefactor": 12.1}, {"step": "NiCl2* → NiCl2(g)", "rev-vdW-DF2": [3.85, 3.85, -23.1, -16.1, -11.3], "r²SCAN+rVV10": [3.72, 3.72, -21.8, -15.0, -10.3], "optB88-vdW": [3.7, 3.7, -21.6, -14.9, -10.2], "RPBE": [2.68, 2.68, -10.8, -5.9, -2.5], "log10_prefactor": 17.7}], "SiH3N(CH3)2*": [{"step": "SiH3N(CH3)2* → SiH2N(CH3)2* + H*", "values": "as above"}, {"step": "SiH3N(CH3)2* → N(CH3)2* + SiH3*", "rev-vdW-DF2": [-0.11, 0.44, 9.5, 10.3, 10.9], "r²SCAN+rVV10": [-0.1, 0.47, 9.2, 10.1, 10.7], "optB88-vdW": [-0.2, 0.35, 10.4, 11.1, 11.5], "RPBE": [-0.17, 0.31, 10.8, 11.4, 11.8], "bonds_at_the_saddle": "N–Si 3.06 Å", "log10_prefactor": 14.1}, {"step": "SiH3N(CH3)2* → SiH3N(CH3)2(g)", "rev-vdW-DF2": [1.71, 1.71, 1.1, 4.2, 6.4], "r²SCAN+rVV10": [2.05, 2.05, -2.5, 1.3, 3.9], "optB88-vdW": [1.55, 1.55, 2.8, 5.6, 7.6], "RPBE": [0.4, 0.4, 13.0, 13.1, 13.1], "log10_prefactor": 19.3}]}, "the_precursor_alone": {"about": "One dose and purge of the precursor on the clean face at 400 °C, in rev-vdW-DF2's simulation.", "gases_given_off_less_taken_up_per_nm2": {"NiCl2(g)": -33, "Cl2(g)": 16, "SiCl4(g)": 7.5, "[NiCl2]2(g)": -0.13, "SiCl2(g)": 0.014}, "left_on_each_nm2": {"Ni*": 7.0, "Cl*": 0.9, "NiCl2*": 0.52}, "doubt": "For its gases to leave at 400 °C, the model's crowding has to weaken their binding: Cl2's by at least 2.2 eV. On a real face they may stay, or react in another way.", "one_of_its_routes": "NiCl2(g) → Ni(s) + Cl2(g)", "steps": [{"step": "NiCl2(g) → NiCl2*", "rev-vdW-DF2": [-3.85, 0.0, 3.4, 3.8, 3.8], "r²SCAN+rVV10": [-3.72, 0.0, 3.2, 3.8, 3.8], "optB88-vdW": [-3.7, 0.0, 3.5, 3.8, 3.8], "RPBE": [-2.68, 0.0, 3.9, 3.8, 3.8]}, {"step": "NiCl2* → NiCl* + Cl*", "values": "as above"}, {"step": "NiCl* → Ni* + Cl*", "values": "as above"}, {"step": "2 Cl* → Cl2(g)", "note": "No minimum was found for Cl2*, whose pieces stand for it.", "rev-vdW-DF2": [4.39, 4.39, -31.0, -23.0, -17.4], "r²SCAN+rVV10": [4.93, 4.93, -36.7, -27.7, -21.4], "optB88-vdW": [4.44, 4.44, -31.5, -23.4, -17.7], "RPBE": [3.76, 3.76, -24.2, -17.4, -12.6], "log10_prefactor": 15.7}, {"step": "Ni* → Ni(s)", "values": "as above"}]}, "by_thermodynamics": {"about": "Each reactant's most favourable overall reaction by itself or with the film, whatever its rate, among the calculated solids and this network's gases, by rev-vdW-DF2's free energy at 300 °C.", "NiCl2": {"reaction": "2 NiSi(s) + NiCl2(g) → 3/2 Ni2Si(s) + 1/2 SiCl4(g)", "electronic energy, and free energy at 200, 300 and 400 °C with each gas at 1 bar, in eV": {"rev-vdW-DF2": [-3.32, -2.82, -2.72, -2.62], "r²SCAN+rVV10": [-3.12, -2.62, -2.52, -2.42], "optB88-vdW": [-3.21, -2.71, -2.61, -2.51], "RPBE": [-2.79, -2.29, -2.2, -2.1]}, "agreement": "The functionals agree on the sign at 300 °C, where they differ by up to 0.52 eV, or 21% of its mean size."}, "SiH3N(CH3)2": {"reaction": "7/2 NiSi(s) + SiH3N(CH3)2(g) → 7/4 Ni2Si(s) + 1/4 Si3N4(s) + 2 SiC(s) + 9/2 H2(g)", "electronic energy, and free energy at 200, 300 and 400 °C with each gas at 1 bar, in eV": {"rev-vdW-DF2": [-1.51, -3.78, -4.11, -4.44], "r²SCAN+rVV10": [-1.75, -4.02, -4.35, -4.69], "optB88-vdW": [-1.69, -3.96, -4.29, -4.62], "RPBE": [-0.45, -2.72, -3.05, -3.38]}, "agreement": "The functionals agree on the sign at 300 °C, where they differ by up to 1.30 eV, or 33% of its mean size."}}, "decomposition_in_the_gas": {"method": "Single points in Gaussian bases in our DFT code, on PBE0-D3(BJ) structures, for the single steps that a search with the learned potential OrbMol-v2 found likeliest. Saddles have transition-state theory's rates, and bonds that break without one a ceiling, from rejoining at every collision. The rates are for 10 Pa of the vapour in 100 Pa of N2, and are forward ones alone, so less is lost where the products rejoin. Surfaces, chains and routes of several steps aren't counted, and can be far faster. Against 5 measured rates of silanes' and aluminium alkyls' eliminations at high pressure, the rates were off by a mean factor of 18.1 in ωB97M-V, 19.8 in PBE0-D3(BJ) and 86.0 in r²SCAN-D4. As free-energy barriers, in ωB97M-V, 8 differences between them of over 0.2 eV (0.68 on average) were 29% off, and 100% had the right sign. So ωB97M-V missed our pass mark (tenfold, with differences under 50% off and 85% right in sign). No transition metal's rate was checked, nor the slowing at low pressure. These rates aren't in the simulation.", "NiCl2": {"fastest_at_400_°C": "NiCl2 → NiCl + Cl", "doubts": ["These are the rates of the route through single NiCl2 alone, and neither the vapour's rate nor a ceiling on it: at 300 °C it's mostly oligomers, which may decompose far faster by themselves."], "log10 of the calculated channels' forward rate per second at 200, 300 and 400 °C": {"ωB97M-V": [-29.8, -21.9, -16.8], "PBE0-D3(BJ)": [-31.4, -23.2, -17.9], "r²SCAN-D4": [-35.1, -26.2, -20.6], "ωB97M(2)": [-28.6, -20.9, -16.0], "CCSD(T)": [-32.5, -24.1, -18.7]}, "notes_on_the_results": {"doubts": ["The splitting of Ni2Cl4 isn't counted as decomposition. In ωB97M-V, under 0.1% of the formula units in 10 Pa are single NiCl2 at 100 °C, and 96.7% at 400 °C. The total lacks their reactions with each other, and the oligomers' own channels."]}}, "SiH3N(CH3)2": {"fastest_at_400_°C": "SiH3N(CH3)2 → SiHN(CH3)2 + H2", "log10 of the calculated channels' forward rate per second at 200, 300 and 400 °C": {"ωB97M-V": [-14.8, -9.8, -6.3], "PBE0-D3(BJ)": [-13.4, -8.7, -5.3], "r²SCAN-D4": [-12.9, -8.3, -4.9], "ωB97M(2)": [-15.8, -10.6, -7.0], "CCSD(T)": [-15.0, -10.0, -6.5]}}}}, "simulated_growth": {"about": "Simulated every 25 °C. Growth is the metal's atoms a nm² in the last cycle, and counts from 0.15. It's unlimited, as in chemical vapour deposition, if it's over 30 or if a dose of the precursor by itself still deposits over a quarter as much after 200 to 1,900 s of it, on the shared steps, which lack any traps or routes that this cycle's add. That deposit may then still be changing, by tenfold or more. What one reactant deposits otherwise is named at about that share, and etching is a net loss of the metal. Such rates assume an endless supply of gas. Self-limited growth needn't be saturated, since the cycle may clear the residues that stop a reactant by itself. A window is where growth is self-limited, the metal's share of the deposit is within 9 at.% of the film's, the precursor doesn't go on depositing with its residues, and no foreign solid is named. One is named only if it's favoured at the end of every dose (in unlimited growth, of the precursor's), among the elements and the incomplete set of compounds, nearly all binary, that were calculated. The face also has to hold over one atom a nm² of each of its foreign elements, even if only in whole ligands, so a solid may be favoured within a window too. Of several, the one that gains most for each of its atoms is named, though another may be more stable. All four functionals put every checked deposition from a halide, a carbonyl or RuO4 too far uphill, by about half of its enthalpy's mean size, so a lack of growth, or etching, may be false even where they agree.", "doubt": "At 50 °C in optB88-vdW the deposit's ratio of Si to Ni is over an eighth off 1, so some or all of it is another silicide or the metal, though it counts as NiSi. For this halide the functionals may err downhill. rev-vdW-DF2's enthalpy of NiCl2(g) → Ni(s) + Cl2(g) at 25 °C is 0.29 eV, 63% under CCSD(T)'s 0.78 (which uses the metal's measured sublimation), and optB88-vdW's is near it. So their growth, above all by the precursor alone, may be false or begin too cold. Any metal from the precursor by itself grows at this compound face's rates, though it would soon cover the face, so such growth may be false. In rev-vdW-DF2 NiCl2's dose is over 10,000 times its vapour pressure at 50 to 275 °C, so it would probably just condense there. The model doesn't let it, so any growth there may be false. In rev-vdW-DF2 at 50 to 400 °C a dose converts or removes nearly all of the main solid in the one layer within reach, so with a deeper reach it might go on. Near or below the simulated amounts of Ni*, DFT's layers rebuild the face or react, so their saturation is unsure, and a real face may go on reacting.", "rev-vdW-DF2": {"outcomes": {"50 to 75 °C": "self-limited growth, off the film's composition; a dose converts or removes nearly all of the main solid within reach, so the amounts may depend on that assumed depth", "100 °C": "self-limited growth, off the film's composition, with solid SiC favoured; a dose converts or removes nearly all of the main solid within reach, so the amounts may depend on that assumed depth", "125 to 250 °C": "self-limited growth, off the film's composition, with solid C favoured; a dose converts or removes nearly all of the main solid within reach, so the amounts may depend on that assumed depth", "275 to 650 °C": "unlimited growth, off the film's composition, with solid C favoured; a dose converts or removes nearly all of the main solid within reach, so the amounts may depend on that assumed depth"}, "°C": [100, 150, 200, 250, 300, 350, 400], "Ni in a cycle": [24, 26, 25, 29, 39, 52, 56], "Si in a cycle": [48, 53, 49, 58, 77, 100, 110], "Ni from the precursor alone": [0.006, 0.089, 0.76, 3.0, 6.7, 11, 16]}, "r²SCAN+rVV10": {"outcomes": {"50 to 100 °C": "self-limited growth, off the film's composition; a dose converts or removes nearly all of the main solid within reach, so the amounts may depend on that assumed depth", "125 °C": "self-limited growth, off the film's composition, with solid SiC favoured; a dose converts or removes nearly all of the main solid within reach, so the amounts may depend on that assumed depth", "150 to 225 °C": "self-limited growth, off the film's composition, with solid C favoured; a dose converts or removes nearly all of the main solid within reach, so the amounts may depend on that assumed depth", "275 °C": "self-limited growth, off the film's composition, with solid C favoured; a dose converts or removes nearly all of the main solid within reach, so the amounts may depend on that assumed depth", "300 to 650 °C": "unlimited growth, off the film's composition, with solid C favoured; a dose converts or removes nearly all of the main solid within reach, so the amounts may depend on that assumed depth"}, "°C": [100, 150, 200, 250, 300, 350, 400], "Ni in a cycle": [22, 21, 24, 24, 30, 42, 42], "Si in a cycle": [43, 43, 48, 47, 61, 84, 83], "Ni from the precursor alone": [0, 0, 0.024, 0, 0, 0, 0]}, "optB88-vdW": {"outcomes": {"50 °C": "self-limited growth; a dose converts or removes nearly all of the main solid within reach, so the amounts may depend on that assumed depth", "75 to 100 °C": "self-limited growth, off the film's composition; a dose converts or removes nearly all of the main solid within reach, so the amounts may depend on that assumed depth", "125 °C": "self-limited growth, off the film's composition, with solid SiC favoured; a dose converts or removes nearly all of the main solid within reach, so the amounts may depend on that assumed depth", "150 to 225 °C": "self-limited growth, off the film's composition, with solid C favoured; a dose converts or removes nearly all of the main solid within reach, so the amounts may depend on that assumed depth", "250 to 650 °C": "unlimited growth, off the film's composition, with solid C favoured; a dose converts or removes nearly all of the main solid within reach, so the amounts may depend on that assumed depth"}, "°C": [100, 150, 200, 250, 300, 350, 400], "Ni in a cycle": [25, 22, 26, 32, 41, 41, 42], "Si in a cycle": [50, 43, 52, 64, 82, 83, 83], "Ni from the precursor alone": [0, 0.016, 0.068, 0.3, 0.74, 2.3], "still_changing_in_the_last_cycle": "150 to 175 °C"}, "RPBE": {"outcomes": {"50 to 75 °C": "self-limited growth, off the film's composition", "100 to 650 °C": "self-limited growth; a dose converts or removes nearly all of the main solid within reach, so the amounts may depend on that assumed depth"}, "°C": [100, 150, 200, 250, 300, 350, 400], "Ni in a cycle": [13, 13, 13, 14, 15], "Si in a cycle": [13, 13, 14, 15], "Ni from the precursor alone": [-0.0098, -0.24, 0, 0, 0, 0, 0]}, "rev-vdW-DF2, if every adsorbate crowds every other": {"50 to 150 °C": "no growth of NiSi, with solid NiCl2 favoured", "175 to 300 °C": "unlimited growth, off the film's composition, with solid NiCl2 favoured", "325 °C": "unlimited growth, off the film's composition", "350 to 650 °C": "unlimited growth, off the film's composition; a dose converts or removes nearly all of the main solid within reach, so the amounts may depend on that assumed depth"}, "rev-vdW-DF2, if a metal atom can join or leave the film with one halogen, as at a kink": {"50 to 75 °C": "self-limited growth, off the film's composition; a dose converts or removes nearly all of the main solid within reach, so the amounts may depend on that assumed depth", "100 °C": "self-limited growth, off the film's composition, with solid SiC favoured; a dose converts or removes nearly all of the main solid within reach, so the amounts may depend on that assumed depth", "125 to 250 °C": "self-limited growth, off the film's composition, with solid C favoured; a dose converts or removes nearly all of the main solid within reach, so the amounts may depend on that assumed depth", "275 to 650 °C": "unlimited growth, off the film's composition, with solid C favoured; a dose converts or removes nearly all of the main solid within reach, so the amounts may depend on that assumed depth"}}, "one_simulated_cycle": {"about": "Cycle 100 of rev-vdW-DF2's simulation at 150 °C, on each nm². Only the largest amounts are given.", "doses": [{"dose": "NiCl2", "gases_given_off_less_taken_up": {"[NiCl2]2(g)": -13, "SiCl4(g)": 8.0, "SiCl2(g)": 5.5, "CH3NCH2(g)": 1.7, "SiHCl3(g)": 1.2, "NiCl2(g)": -1.2, "Cl2(g)": 0.35}, "left_after_its_purge": {"Ni*": 7.0, "CH2NC*": 2.8, "NiCl2*": 1.2, "Cl*": 1.2, "SiCl3*": 0.89, "CH2NCH*": 0.079}, "change_in_solids": {"Ni3Si(s)": 7.1, "NiSi2(s)": -5.0, "Ni(s)": 0.098, "Ni31Si12(s)": 0.055}}, {"dose": "SiH3N(CH3)2", "gases_given_off_less_taken_up": {"H2(g)": 82, "SiH3N(CH3)2(g)": -72, "HN(CH3)2(g)": 56, "CH3NCH2(g)": 14, "SiH3Cl(g)": 2.3, "SiH4(g)": 0.75, "SiH2Cl2(g)": 0.68}, "left_after_its_purge": {"Si*": 13, "CH2NCH*": 3.8, "SiCl*": 0.79, "H*": 0.63, "CH3NCH*": 0.6, "CH2*": 0.42}, "change_in_solids": {"NiSi2(s)": 31, "Ni3Si(s)": -7.1, "Ni(s)": -0.098, "Ni31Si12(s)": -0.055}}]}, "simulated_window_up_to_400_°C": {"rev-vdW-DF2": "none", "r²SCAN+rVV10": "none", "optB88-vdW": "50 °C", "RPBE": "100 to 400 °C", "agreement": "The functionals disagree on whether there is one.", "rev-vdW-DF2, if every adsorbate crowds every other": "none", "rev-vdW-DF2, if a metal atom can join or leave the film with one halogen, as at a kink": "none", "self-limited growth, without the window's other conditions": {"rev-vdW-DF2": "50 to 250 °C", "r²SCAN+rVV10": "50 to 275 °C", "optB88-vdW": "50 to 225 °C", "RPBE": "50 to 400 °C"}}}